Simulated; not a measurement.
{"material": "amorphous Nb₀.₇Al₀.₃O₂.₂ on monolayer WSe₂", "family": "amorphous insulators on monolayer channels", "design": {"channel": "WSe2", "host": "Nb", "guest": "Al", "share": 0.3, "nitrogen": 0}, "what": "one cell of amorphous Nb₀.₇Al₀.₃O₂.₂", "formula": "Al9Nb21O66", "method": "Quenched from the melt with the learned potential PET-MAD, which also gave the vibrations, and relaxed with its cell in r²SCAN (our DFT code). The gap with vibrations is from one snapshot, so its difference from the gap at rest is noisy. A gap is at Γ. It passes over one filled level for every 20 anions, and up to as many empty ones that are spread over fewer than ten atoms. The number of empty levels that are passed over is 1 in r²SCAN, 1 in HSE06, and in dielectric-dependent PBE0 1 at rest and 0 in the snapshot. So those four gaps may not all end on the same level. With no empty level passed over in each, and the same filled ones, the gaps would be 3.42, 4.48, 5.46 and 5.11 eV. Our DFT code is version 0.2.0, and VASP is version 6.6.1, in our patched build r10. PET-MAD gives forces in two ways, as the gradient of its energy and by a quicker direct prediction, which needn't agree with it. This cell was quenched with the gradient, and the glasses in the method's own check against measurements with the direct forces. The optical permittivity is from r²SCAN in VASP.", "check_against_measurements": {"summary": "This method failed its check, against 20 barriers for holes by photoemission on MoS₂ and WS₂ of one or more layers. A change of insulator was 1.31 eV off (root mean square), where 0.5 was allowed and predicting no change gives 1.28. The values were 1.0 eV off, and the worst, one each of TiO₂ and ZnO, 2.5 eV. Three changes of channel on silica were 0.95 eV off, against 0.57. Six conduction edges by internal photoemission were from 0.4 eV too low to 1.4 eV too high. These figures are from before hydrogen was tethered to the anions in the melt. The channel's gap, which the barrier for electrons subtracts, is unchecked, as are the density, the permittivity and the bonds.", "properties": {}}, "caveats": ["By our own rule, a cell is partly crystallised if its cations' strongest Bragg peak is over half a perfect crystal's. Glassy ones have 0.15 to 0.4 of it, and some lie between.", "The hybrid's gaps of these glasses can miss those of real films by about 2 eV either way. Silica's is 9.9 eV against a measured 8.9 (Afanas'ev and Stesmans, 2000)."], "quench_ps": 13.8, "partly_crystallised": false, "density_g_cm3": 3.664, "optical_permittivity_zz": 3.657, "gap_ev": {"r2scan": 3.513, "hse06": 4.567, "dielectric_dependent_pbe0": 5.548, "dielectric_dependent_pbe0_with_vibrations": 5.112}, "cations": {"Al": {"anions_around": 4.222, "median_bond_angstrom": 1.765}, "Nb": {"anions_around": 5.286, "median_bond_angstrom": 1.948}}, "largest_force_left_ev_angstrom": 0.031, "structure_from_learned_potential": {"lattice_angstrom": [[11.39, 0.0, 0.0], [0.0, 11.39, 0.0], [0.0, 0.0, 11.39]], "sites_fractional": [["O", 0.385, 0.4686, 0.8339], ["O", 0.6593, 0.208, 0.2179], ["Al", 0.3633, 0.2426, 0.4576], ["Al", 0.1955, 0.489, 0.1664], ["O", 0.1336, 0.348, 0.1966], ["O", 0.0635, 0.9872, 0.8931], ["O", 0.9073, 0.6556, 0.179], ["O", 0.2491, 0.8797, 0.0823], ["Nb", 0.9096, 0.5457, 0.7034], ["Al", 0.2816, 0.8149, 0.7243], ["O", 0.6914, 0.05, 0.6842], ["Nb", 0.068, 0.9523, 0.3583], ["O", 0.5497, 0.6328, 0.8128], ["Al", 0.4001, 0.6251, 0.8687], ["O", 0.0376, 0.8755, 0.2054], ["O", 0.6983, 0.2748, 0.4432], ["Nb", 0.9142, 0.3196, 0.8902], ["O", 0.642, 0.7785, 0.3714], ["O", 0.2257, 0.2657, 0.4085], ["O", 0.5373, 0.641, 0.5432], ["Nb", 0.1989, 0.5727, 0.5806], ["O", 0.3413, 0.2836, 0.1262], ["O", 0.3402, 0.5088, 0.2231], ["Nb", 0.6468, 0.5064, 0.8039], ["Nb", 0.9871, 0.8466, 0.8127], ["O", 0.9691, 0.3105, 0.3802], ["Al", 0.4171, 0.3695, 0.2282], ["O", 0.9128, 0.9271, 0.6968], ["O", 0.1649, 0.7937, 0.3648], ["O", 0.927, 0.0363, 0.073], ["O", 0.3518, 0.9324, 0.6539], ["O", 0.1966, 0.4561, 0.0159], ["Al", 0.1031, 0.2566, 0.3219], ["Nb", 0.6787, 0.6849, 0.5148], ["Nb", 0.5849, 0.8483, 0.2365], ["O", 0.8334, 0.8632, 0.9185], ["O", 0.4837, 0.1756, 0.8003], ["Nb", 0.2071, 0.2607, 0.0368], ["O", 0.6661, 0.0467, 0.9623], ["O", 0.7243, 0.8304, 0.5809], ["Nb", 0.2833, 0.6965, 0.3215], ["Nb", 0.0837, 0.9656, 0.0488], ["Nb", 0.1974, 0.4627, 0.8491], ["Nb", 0.3575, 0.9603, 0.4964], ["O", 0.3813, 0.2855, 0.6044], ["O", 0.7715, 0.4361, 0.1875], ["O", 0.6325, 0.651, 0.1699], ["O", 0.3723, 0.7866, 0.845], ["O", 0.7922, 0.2876, 0.0031], ["O", 0.8841, 0.1406, 0.5515], ["O", 0.4117, 0.6498, 0.0193], ["O", 0.2061, 0.9964, 0.462], ["O", 0.1843, 0.103, 0.0699], ["O", 0.4444, 0.1024, 0.4621], ["Nb", 0.6558, 0.3315, 0.085], ["Al", 0.0361, 0.7301, 0.1422], ["O", 0.2902, 0.6926, 0.6311], ["O", 0.2248, 0.4421, 0.6683], ["Nb", 0.4187, 0.3132, 0.7561], ["O", 0.5372, 0.9957, 0.276], ["O", 0.7657, 0.5812, 0.4008], ["O", 0.1327, 0.8295, 0.7443], ["O", 0.6342, 0.4554, 0.9565], ["O", 0.0326, 0.4482, 0.8076], ["O", 0.8882, 0.4037, 0.6034], ["O", 0.23, 0.617, 0.8443], ["O", 0.53, 0.8472, 0.073], ["O", 0.8206, 0.4655, 0.8313], ["O", 0.378, 0.8202, 0.4209], ["O", 0.0695, 0.104, 0.2986], ["O", 0.43, 0.72, 0.2383], ["O", 0.5451, 0.2383, 0.0163], ["O", 0.1561, 0.6386, 0.1941], ["O", 0.0467, 0.2785, 0.9802], ["O", 0.5707, 0.3876, 0.7232], ["Nb", 0.7874, 0.9891, 0.587], ["Nb", 0.6057, 0.154, 0.3616], ["O", 0.7508, 0.5895, 0.6614], ["O", 0.8965, 0.2096, 0.7905], ["O", 0.4139, 0.0103, 0.9538], ["Nb", 0.7852, 0.9629, 0.0301], ["O", 0.7354, 0.8861, 0.1695], ["Nb", 0.8576, 0.2856, 0.4941], ["Nb", 0.7699, 0.5862, 0.2355], ["O", 0.0381, 0.5934, 0.5933], ["Al", 0.5298, 0.1098, 0.9315], ["O", 0.9434, 0.9306, 0.4452], ["O", 0.536, 0.4417, 0.1607], ["O", 0.9387, 0.6847, 0.7868], ["O", 0.4657, 0.2901, 0.3506], ["Al", 0.4806, 0.5941, 0.1452], ["O", 0.6989, 0.0449, 0.4351], ["O", 0.2675, 0.2882, 0.8732], ["O", 0.0448, 0.7962, 0.001], ["Nb", 0.3866, 0.8577, 0.9998], ["O", 0.2564, 0.5686, 0.4243]]}, "structure_after_r2scan": {"lattice_angstrom": [[11.306, 0.126, 0.043], [0.126, 10.883, 0.301], [0.043, 0.301, 11.982]], "sites_fractional": [["O", 0.3995, 0.458, 0.8497], ["O", 0.6252, 0.212, 0.2079], ["Al", 0.3742, 0.2649, 0.4593], ["Al", 0.183, 0.4949, 0.1727], ["O", 0.1325, 0.3493, 0.2151], ["O", 0.0672, 0.9646, 0.8879], ["O", 0.8855, 0.6539, 0.2249], ["O", 0.2317, 0.8641, 0.0538], ["Nb", 0.9327, 0.5377, 0.715], ["Al", 0.2948, 0.8156, 0.6994], ["O", 0.6809, 0.0556, 0.6408], ["Nb", 0.0761, 0.9597, 0.3593], ["O", 0.5468, 0.6477, 0.8079], ["Al", 0.398, 0.6283, 0.8664], ["O", 0.0253, 0.8931, 0.2196], ["O", 0.6938, 0.3004, 0.4236], ["Nb", 0.9169, 0.3129, 0.9119], ["O", 0.6654, 0.7242, 0.3512], ["O", 0.2266, 0.2803, 0.4364], ["O", 0.5546, 0.6433, 0.5556], ["Nb", 0.2315, 0.5307, 0.5941], ["O", 0.3358, 0.2534, 0.1547], ["O", 0.3295, 0.5119, 0.2219], ["Nb", 0.6608, 0.5284, 0.8045], ["Nb", 0.9953, 0.8677, 0.7751], ["O", 0.9796, 0.359, 0.3932], ["Al", 0.4083, 0.3664, 0.2209], ["O", 0.9128, 0.9589, 0.6738], ["O", 0.1599, 0.7874, 0.3671], ["O", 0.9067, 0.0331, 0.0425], ["O", 0.3775, 0.9155, 0.6111], ["O", 0.1957, 0.4597, 0.0336], ["Al", 0.1074, 0.2763, 0.3485], ["Nb", 0.6975, 0.671, 0.516], ["Nb", 0.58, 0.825, 0.2248], ["O", 0.8426, 0.8606, 0.8904], ["O", 0.469, 0.1889, 0.782], ["Nb", 0.1951, 0.2453, 0.074], ["O", 0.6533, 0.0373, 0.9308], ["O", 0.7412, 0.8323, 0.5421], ["Nb", 0.2821, 0.6819, 0.3345], ["Nb", 0.0637, 0.9449, 0.0425], ["Nb", 0.206, 0.4444, 0.8766], ["Nb", 0.392, 0.9456, 0.459], ["O", 0.4163, 0.345, 0.5765], ["O", 0.7412, 0.4365, 0.1944], ["O", 0.6145, 0.6481, 0.1696], ["O", 0.3629, 0.7964, 0.8322], ["O", 0.7855, 0.2808, 0.0112], ["O", 0.8701, 0.1736, 0.5259], ["O", 0.4141, 0.6638, 0.0087], ["O", 0.2445, 0.9924, 0.4181], ["O", 0.1539, 0.0823, 0.0987], ["O", 0.46, 0.12, 0.4555], ["Nb", 0.642, 0.3346, 0.0725], ["Al", 0.0134, 0.7338, 0.1894], ["O", 0.3039, 0.6635, 0.6453], ["O", 0.2549, 0.4015, 0.7082], ["Nb", 0.4367, 0.3438, 0.7305], ["O", 0.512, 0.9339, 0.3237], ["O", 0.7733, 0.5295, 0.4263], ["O", 0.1435, 0.8524, 0.7076], ["O", 0.6436, 0.4717, 0.9522], ["O", 0.0455, 0.4369, 0.8199], ["O", 0.8902, 0.4104, 0.616], ["O", 0.2355, 0.6067, 0.8533], ["O", 0.5002, 0.8699, 0.0878], ["O", 0.835, 0.4701, 0.8395], ["O", 0.3723, 0.775, 0.4306], ["O", 0.0653, 0.1264, 0.3251], ["O", 0.4157, 0.7192, 0.2334], ["O", 0.5411, 0.2417, 0.9954], ["O", 0.136, 0.6355, 0.2186], ["O", 0.0344, 0.2902, 0.0178], ["O", 0.5949, 0.4048, 0.7252], ["Nb", 0.7895, 0.0041, 0.5539], ["Nb", 0.6064, 0.1818, 0.3606], ["O", 0.7673, 0.6011, 0.6715], ["O", 0.9188, 0.1959, 0.822], ["O", 0.3996, 0.0196, 0.9372], ["Nb", 0.7753, 0.9489, 0.9993], ["O", 0.7191, 0.8802, 0.1433], ["Nb", 0.852, 0.3349, 0.4842], ["Nb", 0.7479, 0.5784, 0.2658], ["O", 0.0735, 0.5593, 0.6093], ["Al", 0.5176, 0.1181, 0.9115], ["O", 0.9604, 0.9347, 0.4553], ["O", 0.5115, 0.4411, 0.1331], ["O", 0.9613, 0.6951, 0.762], ["O", 0.4652, 0.3206, 0.349], ["Al", 0.4632, 0.5994, 0.1388], ["O", 0.7084, 0.0549, 0.4069], ["O", 0.2551, 0.2715, 0.9269], ["O", 0.0108, 0.7822, 0.0472], ["Nb", 0.3742, 0.8594, 0.9848], ["O", 0.2674, 0.5444, 0.4399]]}, "run_times": ["r²SCAN and HSE06 on the channel in our DFT code, 2 runs (3 to 12 atoms): 24 to 45 s each on 16 vCPUs (AMD EPYC, Intel Xeon).", "melt and quench of the film with PET-MAD, 16 runs (140 atoms): 1,590 to 2,674 s each on 4 vCPUs (AMD EPYC).", "relaxation of the sheet on the film with PET-MAD and D3, 16 runs (176 atoms): 447 to 1,049 s each on 4 vCPUs (AMD EPYC).", "r²SCAN+rVV10 relaxation of the stack in our DFT code, 16 runs (176 atoms): 77 to 198 s each on 16 vCPUs (AMD EPYC, Intel Xeon).", "melt, quench and vibrations of the glass with PET-MAD, on its energy's gradient, 6 runs (96 atoms): 3,819 to 3,945 s each on 4 vCPUs (AMD EPYC).", "r²SCAN relaxation of the glass in our DFT code, 6 runs (96 atoms): 129 to 460 s each on 16 vCPUs (AMD EPYC, Intel Xeon).", "levels of the glass in our DFT code, once with HSE06 and twice with dielectric-dependent PBE0, 6 runs (96 atoms): 182 to 456 s each on 16 vCPUs (AMD EPYC, Intel Xeon)."]}